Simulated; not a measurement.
{"formula": "TeO2", "space_group": "P4_12_12", "property": "relaxed structure and ground state", "method": {"name": "r²SCAN", "program": "dft", "spin_orbit_shift_from": {"band gap": "r²SCAN+SOC", "formation energy": "r²SCAN+SOC"}, "in_general": "The crystal is relaxed with density functional theory in a plane-wave PAW code, using r²SCAN, a meta-GGA functional, with spin. DFT starts from a learned potential's guess (PET-MAD or PET-OMat) where that lies near the starting structure, and from the starting structure too where the guess goes far. A few collinear magnetic orders are tried wherever a moment survives, and the relaxation keeps the starting symmetry unless such an order lowers it. All this is at 0 K, for perfectly ordered crystals, without zero-point energy, spin–orbit coupling, a Hubbard U or long-range dispersion forces."}, "values": {"volume_Å3_per_atom": 15.06, "density_g_per_cm3": 5.86, "formation_energy_eV_per_atom": -1.056, "cohesive_energy_eV_per_atom": 3.71, "band_gap_eV": 3.43, "least_direct_gap_eV": 3.5, "formation_energy_with_spin_orbit_eV_per_atom": -1.037, "band_gap_with_spin_orbit_eV": 3.34, "magnetic_order": "none"}, "structure": {"cell": {"a": 4.845, "c": 7.7}, "sites": [["Te", "4a", 0.0299, 0.0299, 0], ["O", "8b", 0.1392, 0.2618, 0.1841]], "relaxed_in": "r²SCAN", "starting_structure": "a measured one from the Crystallography Open Database", "before_relaxation": {"space_group": "P4_12_12", "cell": {"a": 4.808, "c": 7.612}, "sites": [["Te", "4a", 0.0268, 0.0268, 0], ["O", "8b", 0.1386, 0.2576, 0.1862]]}}, "measured": ["Measured at an unlisted temperature: a = 4.808 Å and c = 7.612 Å (Journal of Physics C 21, 4611, 1988; COD 1530871). The relaxed volume is 2.7% larger. In the measured cell, the relaxed fractional coordinates put every atom within 0.03 Å of its measured place."], "notes_on_the_results": {"notes": ["Relaxed TeO₂: space group P4_12_12, 12 atoms in the primitive cell, 15.06 Å³ per atom, 5.86 g/cm³", "Neighbours: Te has 4 O (2 at 1.89 and 2 at 2.13 Å, the nearest two 103° apart). O has 2 Te at 1.89 and 2.13 Å (139° apart).", "Formation energy: −1.056 eV per atom, from trigonal Te (space group P3_121) and O₂ molecules.", "Magnetism: no moments survive from a start with parallel spins.", "Band gap (r²SCAN): 3.43 eV, indirect, from a point near k = (0.33, 0, 0) to a point near k = (0.24, 0.24, 0). The least direct gap is 3.50 eV, at a point near k = (0.24, 0.24, 0). Here k is in the reciprocal axes of the conventional cell.", "Band gap in r²SCAN, with spin–orbit coupling: 3.34 eV, against 3.43 eV without it. With it the least direct gap is 3.40 eV.", "In r²SCAN the coupling raises the formation energy by 0.019 eV per atom, to −1.037."]}, "run_times": {"this_calculation": ["r²SCAN single point, 3 runs (12 atoms): from 3 s (36 k-points) to 27 s (75 k-points, spin-polarised) on 4 vCPUs, summing to 39 s.", "r²SCAN relaxation (12 atoms, 75 k-points, 5 steps): 32 s on 4 vCPUs (Intel Xeon).", "r²SCAN single point with band energies, 3 runs (12 atoms, 75 k-points): from 12 s (bands at 37 k-points) to 26 s (bands at 60 k-points) on 4 vCPUs, summing to 55 s.", "r²SCAN+SOC single point with band energies (12 atoms, 36 k-points, bands at 14 k-points): 17 s on 16 vCPUs (AMD EPYC).", "Together these used 13 vCPU-minutes."]}}